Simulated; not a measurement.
{"formula": "SnBr4·5H2O", "space_group": "C2/c", "property": "effective masses", "method": {"name": "r²SCAN+rVV10 without spin–orbit coupling or phonons, as the bare bands' conductivity masses, averaged over each edge's carriers at 300 K", "program": "The DFT code and BoltzTraP2 26.3.1"}, "notes": ["A carrier's mass is the harmonic mean over directions.", "The distance to the next band is the least at one k-point, among the states within 0.1 eV of the edge.", "Spin–orbit coupling on its heavy atoms can change the masses markedly.", "The remaining notes are on the crystal's structure and ground state.", "In a crystal of molecules, the gap in r²SCAN+rVV10 was typically 35 to 45% narrower than by G₀W₀ in our tests."], "caution": "Some of these results are doubtful; see the notes after them.", "values": {"electron_mass_mₑ": 0.7, "electron_masses_by_direction_mₑ": {"at 7° from [10−1]": 0.4, "along b": 1.0, "at 22° from the normal to the ab plane": 1.3}, "electron_density_of_states_mass_mₑ": 0.75, "effective_density_of_conduction_states_at_300_K_per_cm3": 1.6e+19, "conduction_bottom_at": "Γ", "distance_to_the_next_conduction_band_eV": 0.52, "hole_mass_mₑ": 9.1, "hole_masses_by_direction_mₑ": {"at 13° from a": 4.8, "along b": 11, "at 13° from the normal to the ab plane": 36}, "hole_density_of_states_mass_mₑ": 9.1, "effective_density_of_valence_states_at_300_K_per_cm3": 6.8e+20, "valence_top_at": "Γ", "distance_to_the_next_valence_band_eV": 0.0}, "structure": {"cell": {"a": 12.698, "b": 9.997, "c": 8.751, "beta": 105.6}, "sites": [["Sn", "4e", 0, 0.2397, 0.25], ["O", "4e", 0, 0.6924, 0.25], ["O", "8f", 0.075, 0.0724, 0.3894], ["O", "8f", 0.1354, 0.1097, 0.7038], ["H", "8f", 0.0312, 0.3665, 0.8388], ["H", "8f", 0.0917, 0.1885, 0.7172], ["H", "8f", 0.1059, 0.0781, 0.5067], ["H", "8f", 0.1103, -0.0047, 0.8362], ["H", "8f", 0.2108, 0.1406, 0.7378], ["Br", "8f", 0.1205, 0.4048, 0.447], ["Br", "8f", 0.1471, 0.2193, 0.098]], "relaxed_in": "r²SCAN+rVV10", "starting_structure": "a measured one from the Crystallography Open Database"}, "ground_state": {"method": "r²SCAN+rVV10", "program": "dft", "energy_above_hull_meV_per_atom": 0, "magnetic_order": "none"}, "notes_on_the_results": {"on_the_method": {"known_error": "We have no test on crystals of molecules or on bands as narrow as its holes', whose masses depend strongly on the functional, and whose real carriers often hop as small polarons."}}, "run_times": {"this_property": ["r²SCAN+rVV10 single point with band energies, 6 runs (40 atoms, 18 k-points): from 14 s (bands at 58 k-points) to 85 s (bands at 320 k-points) on 16 vCPUs, summing to 3.3 min.", "BoltzTraP2, band interpolation and Boltzmann transport (40 atoms, 10 bands, 540 irreducible k-points): 15 s on 4 vCPUs (Intel Xeon).", "Together these used 54 vCPU-minutes."]}}